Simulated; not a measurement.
{"formula": "Li4RuO5", "space_group": "C2/c", "property": "relaxed structure and formation energy", "method": {"name": "r²SCAN", "program": "dft", "known_error": "On oxides and halides in our tests, it missed measured formation enthalpies by 0.07 eV per atom and volumes by 1% on average. Its competing phases and elements may have used any of our builds. Put on one zero, their energies agreed within 0.13 meV per atom in nine of ten, but about one magnetic run in fifty ended in another state."}, "notes": ["A learned potential took the relaxation's first steps, and DFT finished it. No distortion of lower symmetry was looked for, except any that an order of spins or orbitals brings, so the crystal may be unstable against one.", "The hull is built from a list of measured and predicted phases of these elements, in the same method. Most of those were relaxed by a learned potential and then loosely by DFT, which in a few left the potential's cell as it was.", "In our tests the cohesive energies of 22 transition metals missed by 0.4 eV per atom on average, and a compound carries its elements' errors in proportion.", "A label such as Li1 counts that element's sites, in the structure's order.", "The formation energy is relative to bcc Li, hcp Ru and O₂ molecules.", "Its gap is called direct or indirect in the zone of the magnetic cell, which is twice as large as the crystal's primitive cell and folds its bands.", "The calculation leaves out spin–orbit coupling, which is strong on Ru, and can change or remove the moments, and with them the order and any gap.", "r²SCAN can choose the wrong magnetic order, or give one to a crystal that really has none."], "caution": "Some of these results are doubtful; see the notes after them.", "values": {"formation_energy_eV_per_atom": -1.767, "energy_above_hull_meV_per_atom": 0, "cohesive_energy_eV_per_atom": 4.45, "band_gap_eV": 1.31, "gap_is_direct": false, "least_direct_gap_eV": 1.35, "density_g_per_cm3": 3.44, "volume_Å3_per_atom": 10.08, "magnetic_order": "antiferromagnetic", "kind_of_order_is_decided_in_this_method": true, "net_moment_μB_per_formula_unit": 0.0, "dimensions_of_bonding": 3, "is_polar": false, "nearest_neighbours_Å": {"Ru–O": 1.79, "Li–O": 1.93}, "neighbours": {"Li1": "5 O at 1.93 to 2.19 Å [LiO₅ trigonal bipyramid]", "Li2": "5 O at 1.94 to 2.07 Å [LiO₅ trigonal bipyramid]", "Ru": "5 O (2 at 1.79, 1 at 1.80 and 2 at 1.94 Å) [RuO₅ trigonal bipyramid]", "O1": "1 Ru at 1.80 Å and 4 Li at 2.04 Å", "O2": "1 Ru at 1.79 Å and 4 Li at 2.04 to 2.19 Å", "O3": "4 Li (1 at 1.93, 2 at 1.94 and 1 at 2.01 Å) and 1 Ru at 1.94 Å"}, "shortest_distances_of_other_pairs_Å": {"Li–Li": 2.58, "Li–Ru": 2.82}, "lowest_mixture_of_other_formulas": [{"formula": "Li5RuO6", "space_group": "C2/m", "share_of_atoms": 0.6, "formation_energy_eV_per_atom": -1.716, "structure_is_by_analogy": true}, {"formula": "Li3RuO4", "space_group": "P2/c", "share_of_atoms": 0.4, "formation_energy_eV_per_atom": -1.808, "structure_is_from": "the Materials Project"}], "energy_above_that_mixture_meV_per_atom": -14}, "structure": {"cell": {"a": 8.869, "b": 5.852, "c": 7.861, "beta": 98.78}, "sites": [["Li", "8f", 0.1156, 0.1696, 0.4458], ["Li", "8f", 0.2002, 0.3355, 0.1522], ["Ru", "4e", 0, 0.6676, 0.25], ["O", "4e", 0, 0.3596, 0.25], ["O", "8f", 0.0912, 0.1774, 0.9345], ["O", "8f", 0.1892, 0.3339, 0.6556]], "relaxed_in": "r²SCAN", "before_relaxation": {"source": "a calculated one from the Open Quantum Materials Database", "space_group": "C2/c", "cell": {"a": 8.869, "b": 5.879, "c": 7.88, "beta": 98.68}, "sites": [["Li", "8f", 0.1126, 0.1695, 0.4454], ["Li", "8f", 0.2, 0.3362, 0.1503], ["Ru", "4e", 0, 0.6687, 0.25], ["O", "4e", 0, 0.3569, 0.25], ["O", "8f", 0.0919, 0.1747, 0.938], ["O", "8f", 0.1915, 0.3326, 0.6557]]}}, "notes_on_the_results": {"notes": ["Through its 5 O, Li1 shares edges with 5 Li and 1 Ru, and corners with 5 Li (Li–O–Li 112 to 173°) and 3 Ru. Through its 5 O, Li2 shares edges with 4 Li and 2 Ru, and corners with 7 Li (Li–O–Li 112 to 173°) and 1 Ru. Through its 5 O, Ru shares edges with 6 Li, and corners with 8 Li.", "Another structure of this formula, one from OQMD in space group P-1, lies 6 meV per atom above the crystal.", "The relaxed crystal is itself among the listed phases, one from OQMD.", "Without a U, the gap in r²SCAN of a compound with moments on an open d shell can be several times too narrow."]}, "run_times": {"relaxation_and_ground_state": ["The learned potential PET-MAD, first guess at the structure, which DFT may not use (20 atoms): 14 s on 4 vCPUs (AMD EPYC).", "r²SCAN single point, 6 runs (20 atoms): from 8 s (30 k-points, light settings) to 20 s (30 k-points, spin-polarised, light settings) on 4 vCPUs (Intel Xeon), summing to 85 s.", "r²SCAN single point, 11 runs (spin-polarised): from 9 s (40 atoms, 18 k-points, light settings) to 30 s (20 atoms, 196 k-points) on 16 vCPUs (Intel Xeon), summing to 2.6 min.", "r²SCAN relaxation (20 atoms, 48 k-points, spin-polarised, 7 steps): 15 s on 16 vCPUs (Intel Xeon).", "r²SCAN single point with band energies, 3 runs (40 atoms, 100 k-points, spin-polarised): from 40 s (bands at 20 k-points) to 80 s (bands at 72 k-points) on 16 vCPUs (Intel Xeon), summing to 2.7 min.", "Together these used 96 vCPU-minutes."]}}